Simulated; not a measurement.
{"formula": "Ba2ScAlS5", "space_group": "Cmc2_1", "property": "phonon spectrum", "method": {"name": "harmonic phonons by finite displacements in r²SCAN+rVV10", "program": "The DFT code for the forces and phonopy 4.13 for the interpolation, with our own scripts for the force constants and sums", "known_error": "In our tests of r²SCAN on insulators without moments, the highest optical frequency at Γ, without any longitudinal shift, was typically 1.3% from the measured one (91 crystals) and the entropy at 298 K 1.2% (62), with nine in ten within about 6 and 4%, but one soft polar mode was 30% too low."}, "notes": ["The force constants are from frozen waves at 6 distinct wavevectors, on a superlattice that is at least 7 Å across.", "The LO–TO splitting is from Born charges and ε∞ found by perturbation theory with r²SCAN.", "The optical frequencies at Γ are without the shift of the longitudinal modes.", "On a superlattice under 10 Å across the displacements may be off by 5% or more, since it has few of the long waves on which they rest.", "The sums over the modes are given whether or not the crystal survives to each temperature, and leave out anharmonicity and thermal expansion.", "An instability between the calculated wavevectors could be missed, as could a weak one to a uniform strain.", "The Debye temperature is that of a Debye spectrum with the same mean frequency, and can lie far from the usual one, which rests on the sound waves.", "The dispersion's lines are in the reciprocal axes of the conventional cell, and run from Γ up to the wave that doubles the primitive cell. A point with * is interpolated, which is least sure for the lowest branches, and can make a real mode imaginary. At ζ = 0 the longitudinal modes have their shift for that direction. On a superlattice under 10 Å across, a low mode with * can be off by half or more, as one was in our test of HfVGe.", "Wavevectors q are in the reciprocal axes of the conventional cell. After ≡ comes the shortest equivalent one.", "The remaining notes are on the crystal's structure and ground state.", "The gap in r²SCAN+rVV10 is typically 20 to 30% too narrow, by our tests."], "structure": {"cell": {"a": 3.941, "b": 17.802, "c": 12.74}, "sites": [["Ba", "4a", 0, 0.119, 0], ["Ba", "4a", 0, 0.1318, 0.3665], ["Sc", "4a", 0, 0.2084, 0.6605], ["Al", "4a", 0, 0.438, 0.2506], ["S", "4a", 0, 0.0507, 0.654], ["S", "4a", 0, 0.2945, 0.0309], ["S", "4a", 0, 0.3148, 0.3021], ["S", "4a", 0, 0.3452, 0.6802], ["S", "4a", 0, 0.4995, 0.4004]], "relaxed_in": "r²SCAN+rVV10", "starting_structure": "a calculated one from the Alexandria database"}, "values": {"has_imaginary_modes": false, "highest_frequency_cm-1": 509, "optical_frequencies_at_gamma_cm-1": [48, 58, 59, 67, 75, 84, 86, 86, 88, 94, 98, 101, 102, 117, 118, 139, 140, 143, 148, 166, 169, 179, 180, 190, 192, 195, 196, 203, 203, 209, 214, 228, 230, 230, 231, 240, 254, 265, 280, 287, 307, 318, 322, 325, 329, 356, 357, 409, 409, 485, 505], "highest_longitudinal_frequency_at_gamma_cm-1": 509, "frequencies_at_zone_boundary_cm-1": {"q = (1, 0, 0) ≡ (0, 1, 0)": [26, 50, 51, 52, 53, 53, 71, 73, 81, 82, 83, 85, 90, 92, 95, 109, 114, 126, 140, 142, 143, 146, 166, 169, 179, 180, 186, 187, 195, 196, 203, 203, 215, 219, 228, 230, 231, 240, 245, 254, 269, 287, 287, 300, 320, 322, 336, 353, 356, 357, 420, 428, 486, 507], "q = (0, 0, 1/2)": [30, 30, 41, 41, 53, 53, 74, 74, 80, 80, 81, 81, 94, 94, 105, 105, 124, 124, 141, 141, 151, 151, 166, 166, 180, 180, 191, 191, 196, 196, 203, 203, 214, 214, 231, 231, 231, 231, 250, 250, 277, 277, 305, 305, 322, 322, 331, 331, 357, 357, 411, 411, 503, 503], "q = (1, 0, 1/2) ≡ (0, 1, 1/2)": [36, 36, 58, 58, 59, 59, 67, 67, 74, 74, 89, 89, 96, 96, 98, 98, 118, 118, 142, 142, 145, 145, 166, 166, 180, 180, 186, 186, 195, 195, 203, 203, 217, 217, 231, 231, 235, 235, 249, 249, 280, 280, 295, 295, 320, 320, 344, 344, 357, 357, 421, 421, 498, 498], "q = (1/2, 1/2, 0)": [57, 58, 69, 71, 79, 79, 89, 90, 95, 100, 113, 117, 139, 142, 148, 149, 151, 153, 162, 163, 164, 164, 176, 179, 180, 183, 200, 204, 212, 213, 220, 220, 226, 226, 238, 238, 247, 250, 251, 253, 273, 274, 277, 278, 311, 311, 336, 337, 384, 384, 386, 390, 465, 465], "q = (1/2, 1/2, 1/2)": [58, 58, 69, 69, 80, 80, 89, 89, 97, 97, 116, 116, 141, 141, 149, 149, 151, 151, 161, 161, 166, 166, 177, 177, 182, 182, 202, 202, 212, 212, 220, 220, 226, 226, 238, 238, 248, 248, 252, 252, 274, 274, 277, 277, 311, 311, 336, 336, 384, 384, 388, 388, 465, 465]}, "dispersion_cm-1": {"(ζ, 0, 0)": {"ζ = 0": [0, 0, 0, 48, 58, 59, 67, 75, 84, 86, 87, 88, 94, 99, 101, 102, 117, 118, 140, 141, 143, 148, 166, 169, 179, 182, 190, 192, 196, 196, 203, 209, 213, 214, 228, 230, 231, 240, 254, 265, 280, 287, 293, 307, 318, 322, 325, 329, 356, 405, 409, 409, 485, 505], "ζ = 1/2*": [57, 58, 69, 70, 79, 79, 89, 90, 96, 100, 113, 118, 139, 143, 148, 150, 150, 153, 162, 162, 164, 165, 176, 179, 180, 183, 201, 204, 212, 213, 219, 222, 225, 226, 238, 239, 247, 250, 251, 253, 273, 274, 277, 278, 311, 311, 336, 337, 384, 384, 387, 390, 465, 465], "ζ = 1": [26, 50, 51, 52, 53, 53, 71, 73, 81, 82, 83, 85, 90, 92, 95, 109, 114, 126, 140, 142, 143, 146, 166, 169, 179, 180, 186, 187, 195, 196, 203, 203, 215, 219, 228, 230, 231, 240, 245, 254, 269, 287, 287, 300, 320, 322, 336, 353, 356, 357, 420, 428, 486, 507]}, "(0, ζ, 0)": {"ζ = 0": [0, 0, 0, 48, 58, 59, 67, 75, 84, 86, 88, 90, 96, 98, 101, 104, 118, 124, 139, 140, 143, 149, 166, 170, 179, 180, 191, 192, 195, 196, 203, 203, 209, 214, 228, 230, 231, 231, 254, 258, 265, 285, 287, 311, 318, 322, 325, 354, 356, 357, 409, 432, 485, 509], "ζ = 1/2*": [20, 27, 37, 48, 57, 61, 67, 72, 82, 84, 86, 88, 91, 97, 102, 106, 113, 126, 139, 141, 143, 147, 165, 170, 179, 180, 188, 190, 195, 196, 203, 203, 212, 217, 228, 230, 231, 234, 250, 257, 267, 286, 287, 304, 319, 321, 332, 353, 356, 357, 414, 431, 485, 508], "ζ = 1": [26, 50, 51, 52, 53, 53, 71, 73, 81, 82, 83, 85, 90, 92, 95, 109, 114, 126, 140, 142, 143, 146, 166, 169, 179, 180, 186, 187, 195, 196, 203, 203, 215, 219, 228, 230, 231, 240, 245, 254, 269, 287, 287, 300, 320, 322, 336, 353, 356, 357, 420, 428, 486, 507]}, "(0, 0, ζ)": {"ζ = 0": [0, 0, 0, 50, 58, 60, 67, 75, 84, 86, 86, 88, 94, 98, 102, 108, 117, 122, 139, 143, 148, 148, 167, 169, 179, 180, 190, 193, 195, 196, 203, 203, 214, 214, 230, 230, 231, 231, 240, 260, 271, 280, 303, 307, 322, 324, 329, 331, 356, 357, 409, 412, 501, 505], "ζ = 1/4*": [15, 21, 28, 43, 58, 61, 67, 77, 78, 84, 85, 89, 91, 97, 102, 107, 121, 123, 139, 143, 149, 149, 166, 168, 179, 180, 190, 192, 195, 196, 203, 203, 214, 214, 230, 230, 231, 231, 243, 257, 273, 279, 303, 307, 322, 323, 330, 331, 357, 357, 410, 412, 502, 504], "ζ = 1/2": [30, 30, 41, 41, 53, 53, 74, 74, 80, 80, 81, 81, 94, 94, 105, 105, 124, 124, 141, 141, 151, 151, 166, 166, 180, 180, 191, 191, 196, 196, 203, 203, 214, 214, 231, 231, 231, 231, 250, 250, 277, 277, 305, 305, 322, 322, 331, 331, 357, 357, 411, 411, 503, 503]}}, "density_of_states": {"bin_width_cm-1": 40, "percent_of_modes": [1, 12, 13, 11, 14, 16, 10, 8, 3, 5, 2, 2, 2]}, "mean_frequency_cm-1": 205, "mean_frequency_by_element_cm-1": {"Ba": 93, "Sc": 209, "Al": 317, "S": 227}, "debye_temperature_of_the_mean_frequency_K": 393, "widest_gap_cm-1": 33, "branch_groups": [{"branches": 52, "range_cm-1": [0, 432], "kinetic_energy_percent": {"S": 56, "Ba": 23, "Sc": 12}}, {"branches": 2, "range_cm-1": [465, 509], "kinetic_energy_percent": {"Al": 62, "S": 37}}], "zero_point_energy_meV_per_atom": 38.1, "vibrational_free_energy_meV_per_atom": {"50 K": 38, "100 K": 34, "200 K": 18, "298 K": -9, "600 K": -133, "1000 K": -356}, "vibrational_entropy_J_per_K_mol_atoms": {"50 K": 3.2, "100 K": 9.8, "200 K": 21.8, "298 K": 30.4, "600 K": 47.0, "1000 K": 59.5}, "isochoric_heat_capacity_J_per_K_mol_atoms": {"50 K": 6.1, "100 K": 13.6, "200 K": 20.4, "298 K": 22.6, "600 K": 24.3, "1000 K": 24.7}, "isochoric_specific_heat_at_298_K_J_per_g_K": 0.402, "mean_on_site_force_constant_N_per_m": {"Ba": 84, "Sc": 134, "Al": 189, "S": 111}, "rms_displacement_along_one_axis_at_298_K_Å": {"Ba": 0.102, "Sc": 0.093, "Al": 0.098, "S": 0.1}, "rms_displacement_along_one_axis_at_0_K_Å": {"Ba": 0.04, "Sc": 0.047, "Al": 0.053, "S": 0.053}, "rms_displacement_by_axis_at_298_K_Å": {"Ba": {"a": 0.087, "b": 0.11, "c": 0.108}, "Sc": {"a": 0.087, "b": 0.096, "c": 0.096}, "Al": {"a": 0.09, "b": 0.098, "c": 0.106}, "S": {"a": 0.093, "b": 0.102, "c": 0.104}}}, "ground_state": {"method": "r²SCAN+rVV10", "program": "dft", "energy_above_hull_meV_per_atom": 21, "magnetic_order": "none"}, "notes_on_the_results": {"notes": ["The zone's boundary is listed only where a wave doubles the cell. The softest mode there has 70% of its kinetic energy on Ba and 20% on S, and moves the atoms mostly along c. Ba moves furthest."]}, "run_times": {"this_property": ["r²SCAN+rVV10 single point, 145 runs: from 15 s (18 atoms, 80 k-points) to 45 s (36 atoms, 40 k-points) on 16 vCPUs (AMD EPYC), summing to 74 min.", "r²SCAN DFPT permittivity and Born charges with their ground state (18 atoms, 40 k-points, further k-points of its own for the field's response): 29 s on 16 vCPUs (AMD EPYC).", "phonopy, phonon spectrum and thermal properties from given force constants (18 atoms): 4 s on 4 vCPUs (Intel Xeon).", "phonopy, phonon density of states from given force constants (18 atoms): 2 s on 4 vCPUs (Intel Xeon).", "phonopy, phonon dispersion from given force constants (18 atoms): 2 s on 4 vCPUs (Intel Xeon).", "Together these used 20 vCPU-hours."]}}